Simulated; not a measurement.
{"formula": "LiTaF6", "space_group": "R-3", "property": "elastic stiffness", "method": {"name": "r²SCAN, from the stresses under strains of about 1% with the atoms relaxed, at 0 K", "program": "dft", "known_error": "In our tests of r²SCAN on semiconductors and insulators without moments, the bulk modulus was typically 6% from the measured one (167 crystals), and the shear modulus 4%, mostly too high (57)."}, "notes": ["The constants are the independent ones, in Voigt's notation, with x along a and y in the plane of a and b.", "The first three moduli are a polycrystal's, as Hill's means of Reuss's and Voigt's bounds, and they give the sound speeds and the Debye temperature. The hydrostatic bulk modulus is a single crystal's, in the limit of zero pressure. The minimum conductivity is Cahill's estimate of what vibrations alone would carry in the same solid fully disordered, at high temperature, and isn't the crystal's.", "An elastically stable crystal can still have unstable vibrations.", "The values leave out spin–orbit coupling.", "The remaining notes are on the crystal's structure and ground state.", "The gap of a halide in r²SCAN is typically 25 to 35% too narrow, by our tests.", "With spin–orbit coupling a gap in r²SCAN is usually too narrow, so it needn't be nearer the real one than the gap without."], "caution": "Some of these results are doubtful; see the notes after them.", "structure": {"cell": {"a": 5.205, "c": 13.618}, "sites": [["Li", "3a", 0, 0, 0], ["Ta", "3b", 0, 0, 0.5], ["F", "18f", 0.0088, 0.4023, 0.2475]], "relaxed_in": "r²SCAN", "starting_structure": "a calculated one from the Materials Project"}, "values": {"bulk_modulus_GPa": 12.6, "shear_modulus_GPa": 19.1, "young_modulus_GPa": 38.0, "poisson_ratio": 0.0, "elastically_stable": true, "elastic_constants_GPa": {"C11": 31.4, "C12": -11.9, "C13": 10.5, "C33": 58.6, "C44": 23.6, "C14": -6.8, "C15": 0.2}, "density_g_per_cm3": 4.71, "hydrostatic_bulk_modulus_GPa": 9.7, "bulk_modulus_bounds_GPa": [9.7, 15.5], "shear_modulus_bounds_GPa": [16.9, 21.3], "universal_anisotropy_index": 1.9, "bulk_over_shear_modulus": 0.66, "young_moduli_along_x_y_z_GPa": [22.5, 22.5, 47.3], "linear_compressibilities_along_x_y_z_per_TPa": [52.2, 52.2, -1.63], "longitudinal_sound_speed_km_per_s": 2.84, "transverse_sound_speed_km_per_s": 2.01, "mean_sound_speed_km_per_s": 2.18, "debye_temperature_K": 274, "minimum_lattice_thermal_conductivity_W_per_m_K": 0.68}, "ground_state": {"method": "r²SCAN", "program": "dft", "energy_above_hull_meV_per_atom": 0, "magnetic_order": "none"}, "notes_on_the_results": {"notes": ["The crystal is so anisotropic that its polycrystal's bulk modulus, and what follows from that, is only a rough guide."]}, "run_times": {"this_property": ["r²SCAN relaxation in a fixed cell for the elastic constants, 4 runs (8 atoms, 6×6×6 k-mesh): from 8 s to 14 s (both of those: 4 steps) on 16 vCPUs (AMD EPYC), summing to 42 s.", "r²SCAN relaxation in a fixed cell for the elastic constants (8 atoms, 6×6×6 k-mesh, 1 step): 7 s on 4 vCPUs (AMD EPYC).", "Together these used 12 vCPU-minutes."]}}